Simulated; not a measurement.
{"series": "The electrode's outermost Ru site at interface 1, in a stack of amorphous Al₂O₃ between Ru(0001) electrodes, by what takes it", "what_changes": "what takes it", "about": "These values are gathered from the members' own records, and the series may have further members that aren't given here. A pair of members is compared in the methods that have both. The methods disagree on it if two put it in opposite orders, each by more than any stated margin, and it's otherwise too close to tell if one is within that margin. Signs are counted likewise. A percentage is null where the mean size is within the margin. Agreement between methods doesn't show that they're right.", "quantities": [{"quantity": "the formation energy at the electrode's Fermi level, with atoms from their elements, in eV", "methods_and_checks": ["Plane-wave PAW DFT, with waves that fade out about a cutoff of 510 eV and end at 561, a shifted 2×2×1 k-mesh and 0.2 eV of Gaussian smearing, extrapolated to none. The meta-GGA r²SCAN relaxed all the atoms, and so did the screened hybrid HSE06 for a defect that was put over 3.5 Å into the oxide. The other values, with the meta-GGA LAK's and the GGA PBEsol's, are single points on r²SCAN's structures. Each functional's last run had a search for lower electronic states, and a free spin unless a note says otherwise. A hybrid gives the oxide the widest gap of these, and is the least suited to the metal. Against 10 measured barriers for electrons, in stacks with stoichiometric interfaces, HSE06 was 1.34 eV off on average (42% of their size), mostly too low. That failed our check, as it did no better between like cases than predicting no change. Against 8 measured barriers for electrons, in stacks with oxidised interfaces, HSE06 was 0.80 eV off on average (25% of their size), mostly too low. That failed our check, as it did no better between like cases than predicting no change. A defect's shift of the barrier had the measured sign in 9 of 9 cases in HSE06, as a median over sites, though 7 of those medians were under 0.1 eV. No formation energy or size of a shift was checked. The cell is neutral, so any charge on the defect comes from the electrodes, whose Fermi level sets it. Every value is for this cell's 10.5 × 10¹³ defects per cm², with no correction to a lone defect. Inside the oxide that density favours smaller charges, lowers a positive defect's levels and raises a negative one's. No value has vibrations or temperature. The site lies in the electrode's outer plane at interface 1, where Ru75 had nine Ru and one O."], "members": [{"member": "Al", "note": "The barrier's shift is this form's, and not the defect's in general. In r²SCAN another form, in which no atom has left its site, is as low, within 0.01 eV, and at this cell's density shifts it by −0.01 eV instead of −0.16. With a free spin HSE06 makes a false magnet of this electrode (0.30 μB on its average atom), so its values here have no spin.", "HSE06": -2.25, "LAK": -1.78, "r²SCAN": -1.89, "PBEsol": -1.8}, {"member": "La", "note": "With a free spin HSE06 makes a false magnet of this electrode (0.30 μB on its average atom), so its values here have no spin.", "HSE06": -1.26, "LAK": -0.09, "r²SCAN": -0.79, "PBEsol": -0.86}, {"member": "Si", "note": "With a free spin HSE06 makes a false magnet of this electrode (0.30 μB on its average atom), so its values here have no spin.", "HSE06": -2.02, "LAK": -1.55, "r²SCAN": -1.68, "PBEsol": -1.79}, {"member": "a vacancy", "note": "In r²SCAN the bonding also changed over 5 Å from the defect (O125–Al155), which is particular to this model, and the bands' shifts include that dipole. With a free spin HSE06 makes a false magnet of this electrode (0.30 μB on its average atom), so its values here have no spin. In LAK the spins of far atoms differ from the clean stack's, which adds noise to that energy.", "HSE06": 1.5, "LAK": 1.13, "r²SCAN": 1.46, "PBEsol": 1.54}], "agreement": {"margin": 0.05, "all methods": {"on_each_member's_sign": {"agree": 4, "disagree": 0}, "on_each_pair's_order": {"agree": 5, "disagree": 0, "too_close_to_tell": 1}}, "LAK against HSE06": {"on_each_member's_sign": {"agree": 4, "disagree": 0}, "on_each_pair's_order": {"agree": 6, "disagree": 0}, "mean_difference": 0.435, "mean_absolute_difference_as_percent_of_the_mean_size": 35.3, "mean_absolute_difference_in_changes_between_members_as_percent_of_their_mean_size": 38.5}, "r²SCAN against HSE06": {"on_each_member's_sign": {"agree": 4, "disagree": 0}, "on_each_pair's_order": {"agree": 6, "disagree": 0}, "mean_difference": 0.283, "mean_absolute_difference_as_percent_of_the_mean_size": 17.2, "mean_absolute_difference_in_changes_between_members_as_percent_of_their_mean_size": 12.9}, "PBEsol against HSE06": {"on_each_member's_sign": {"agree": 4, "disagree": 0}, "on_each_pair's_order": {"agree": 5, "disagree": 0, "too_close_to_tell": 1}, "mean_difference": 0.28, "mean_absolute_difference_as_percent_of_the_mean_size": 15.9, "mean_absolute_difference_in_changes_between_members_as_percent_of_their_mean_size": 11.7}}}, {"quantity": "the shift of the electron barrier at the nearer interface, in eV", "methods_and_checks": ["Plane-wave PAW DFT, with waves that fade out about a cutoff of 510 eV and end at 561, a shifted 2×2×1 k-mesh and 0.2 eV of Gaussian smearing, extrapolated to none. The meta-GGA r²SCAN relaxed all the atoms, and so did the screened hybrid HSE06 for a defect that was put over 3.5 Å into the oxide. The other values, with the meta-GGA LAK's and the GGA PBEsol's, are single points on r²SCAN's structures. Each functional's last run had a search for lower electronic states, and a free spin unless a note says otherwise. A hybrid gives the oxide the widest gap of these, and is the least suited to the metal. Against 10 measured barriers for electrons, in stacks with stoichiometric interfaces, HSE06 was 1.34 eV off on average (42% of their size), mostly too low. That failed our check, as it did no better between like cases than predicting no change. Against 8 measured barriers for electrons, in stacks with oxidised interfaces, HSE06 was 0.80 eV off on average (25% of their size), mostly too low. That failed our check, as it did no better between like cases than predicting no change. A defect's shift of the barrier had the measured sign in 9 of 9 cases in HSE06, as a median over sites, though 7 of those medians were under 0.1 eV. No formation energy or size of a shift was checked. The cell is neutral, so any charge on the defect comes from the electrodes, whose Fermi level sets it. Every value is for this cell's 10.5 × 10¹³ defects per cm², with no correction to a lone defect. Inside the oxide that density favours smaller charges, lowers a positive defect's levels and raises a negative one's. No value has vibrations or temperature. The site lies in the electrode's outer plane at interface 1, where Ru75 had nine Ru and one O."], "members": [{"member": "Al", "note": "The barrier's shift is this form's, and not the defect's in general. In r²SCAN another form, in which no atom has left its site, is as low, within 0.01 eV, and at this cell's density shifts it by −0.01 eV instead of −0.16. With a free spin HSE06 makes a false magnet of this electrode (0.30 μB on its average atom), so its values here have no spin.", "HSE06": -0.18, "LAK": -0.17, "r²SCAN": -0.16, "PBEsol": -0.14}, {"member": "La", "note": "With a free spin HSE06 makes a false magnet of this electrode (0.30 μB on its average atom), so its values here have no spin.", "HSE06": 0.18, "LAK": 0.16, "r²SCAN": 0.18, "PBEsol": 0.19}, {"member": "Si", "note": "With a free spin HSE06 makes a false magnet of this electrode (0.30 μB on its average atom), so its values here have no spin.", "HSE06": -0.12, "LAK": -0.11, "r²SCAN": -0.1, "PBEsol": -0.08}, {"member": "a vacancy", "note": "In r²SCAN the bonding also changed over 5 Å from the defect (O125–Al155), which is particular to this model, and the bands' shifts include that dipole. With a free spin HSE06 makes a false magnet of this electrode (0.30 μB on its average atom), so its values here have no spin. In LAK the spins of far atoms differ from the clean stack's, which adds noise to that energy.", "HSE06": -0.09, "LAK": -0.08, "r²SCAN": -0.07, "PBEsol": -0.06}], "agreement": {"margin": 0.02, "all methods": {"on_each_member's_sign": {"agree": 4, "disagree": 0}, "on_each_pair's_order": {"agree": 5, "disagree": 0, "too_close_to_tell": 1}}, "LAK against HSE06": {"on_each_member's_sign": {"agree": 4, "disagree": 0}, "on_each_pair's_order": {"agree": 6, "disagree": 0}, "mean_difference": 0.0025, "mean_absolute_difference_as_percent_of_the_mean_size": 8.8, "mean_absolute_difference_in_changes_between_members_as_percent_of_their_mean_size": 8.1}, "r²SCAN against HSE06": {"on_each_member's_sign": {"agree": 4, "disagree": 0}, "on_each_pair's_order": {"agree": 6, "disagree": 0}, "mean_difference": 0.015, "mean_absolute_difference_as_percent_of_the_mean_size": 10.5, "mean_absolute_difference_in_changes_between_members_as_percent_of_their_mean_size": 5.4}, "PBEsol against HSE06": {"on_each_member's_sign": {"agree": 4, "disagree": 0}, "on_each_pair's_order": {"agree": 5, "disagree": 0, "too_close_to_tell": 1}, "mean_difference": 0.03, "mean_absolute_difference_as_percent_of_the_mean_size": 21.1, "mean_absolute_difference_in_changes_between_members_as_percent_of_their_mean_size": 9.0}}}]}